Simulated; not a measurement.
{"formula": "Na4Bi3InS8", "space_group": "R-3m", "property": "refractive index and optical absorption", "method": {"name": "r²SCAN by independent particles, moved to HSE06's gap, without excitons, local fields, phonons or spin–orbit coupling", "program": "dft", "known_error": "In our tests on 54 crystals with direct gaps over 1.2 eV, it missed the refractive index measured below the gap by 3% on average, while Abbe numbers were about a quarter too high, and absorption near the edge was often only half the measured."}, "notes": ["If p, d or f levels of Bi form a band edge, spin–orbit coupling mixes them, which can brighten a weak or forbidden transition, though not one that parity forbids.", "The onsets share the error of HSE06's gap. In our tests on 56 compounds of Tl, Pb or Bi, HSE06 without spin–orbit coupling missed the measured gap by 0.5 eV on average, and was usually too wide.", "Coordinates of k are in the reciprocal axes of the conventional cell."], "caution": "Some of these results are doubtful; see the notes after them.", "structure": {"cell": {"a": 7.99, "c": 20.163}, "sites": [["Na", "3a", 0, 0, 0], ["Na", "9e", 0.5, 0, 0], ["Bi", "9d", 0.5, 0, 0.5], ["In", "3b", 0, 0, 0.5], ["S", "6c", 0, 0, 0.2473], ["S", "18h", 0.1589, 0.8411, 0.577]], "relaxed_in": "r²SCAN", "starting_structure": "a calculated one from the Alexandria database"}, "values": {"refractive_index_at_long_wavelengths": 2.75, "electronic_permittivity": 7.57, "refractive_index_at_589_nm": 3.04, "refractive_index_at_589_nm_by_polarisation": {"across c": 3.14, "along c": 2.83}, "birefringence_at_long_wavelengths": 0.212, "birefringence_at_589_nm": 0.307, "abbe_number": null, "onset_of_direct_absorption_at_1_per_μm_eV": 2.77, "onset_above_band_gap_eV": 0.75, "onset_of_direct_absorption_at_10_per_μm_eV": 2.87, "direct_absorption_at_589_nm_per_μm": 0, "efficiency_of_an_ideal_solar_cell_0.5_μm_thick_by_direct_absorption_percent": 5.4}, "ground_state": {"method": "r²SCAN", "program": "dft", "energy_above_hull_meV_per_atom": 12, "magnetic_order": "none"}, "notes_on_the_results": {"notes": ["Every transition is moved up by 0.32 eV, which makes the least direct gap 2.70 eV, as in HSE06. The band gap in HSE06 is 2.02 eV, and without phonons nothing is absorbed between the two. The calculated cell is nearly 4 copies of a smaller one, whose bands it folds together, so the least direct gap here may be an indirect gap of that smaller cell.", "The transition across r²SCAN's least direct gap, at the zone-boundary point k = (0, 0, 1.5) in this cell's folded zone, is weak: its Kane energy 2|p|²/m is 0.52 eV, as a mean over polarisations (0.00 across c and 1.6 along c). The first transition at that point whose mean Kane energy is 1 eV or more lies 0.49 eV higher.", "The polarisations' onsets lie close together: their spread, from where one reaches 1 per μm to where all do, is 0.04 eV.", "Up to 10 eV, the mean ε₂, smoothed by 0.1 eV, has peaks of 18 at 4.4 eV and 4.7 at 8.4 eV.", "The mean index rises by 0.3023 from 656 to 486 nm, for an Abbe number of 6.8, which doesn't count, since the crystal absorbs at or near those wavelengths.", "Sunlight (AM1.5G) offers 14.2 mA/cm² above the band gap of 2.02 eV, of which a film 500 nm thick on a mirror, with no reflection at its front, absorbs 3.5 by direct transitions. With only the radiative loss of a perfect absorber with that gap, a film's efficiency would be 5.4%.", "Spin–orbit coupling, which is left out, narrows the band gap by 0.18 eV, and may move the onsets by as much.", "The remaining notes are on the crystal's structure and ground state.", "Spin–orbit coupling narrows the gap in r²SCAN little, if at all. In our tests on such compounds of Pb, Bi or Po, that gap was typically 20 to 30% narrower than HSE06's, which may itself be too wide."]}, "run_times": {"this_property": ["HSE06 single point with band energies, 2 runs (16 atoms, 3×3×3 k-mesh): 11 s (bands at 3 k-points) and 20 s (bands at 1 k-point) on 16 vCPUs.", "r²SCAN single point with independent-particle optics (16 atoms, 4×4×4 k-mesh, 140 bands, k·p interpolation between the k-points): 1.9 min on 4 vCPUs (Intel Xeon).", "r²SCAN single point with independent-particle optics (16 atoms, 4×4×4 k-mesh, 1 k-point for the optics, 28 empty bands): 31 s on 4 vCPUs (Intel Xeon).", "Together these used 18 vCPU-minutes."]}}